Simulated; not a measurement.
{"formula": "KCoNp2S4", "space_group": "Cmcm", "property": "Bader charges", "method": {"name": "r²SCAN, with Bader's analysis of the density", "program": "our DFT code", "known_error": "In our tests on over 100 crystals, our DFT code's and VASP's mean charges of an element differed by 0.01 e in the median, and by about 0.3 e at most, in perchlorates, where our DFT code's match a calculation with all the electrons."}, "notes": ["Sites are numbered by element in the order of the structure's list, and are given only where an element's atoms differ by 0.05 e or more.", "A Bader charge is not an oxidation state: in a salt it's usually smaller, and in an alloy it also counts how the atoms share the space.", "Our own script averages the atoms' charges, and gives any maximum of the density on a bond between two like atoms of a non-metal or metalloid to those atoms.", "The values leave out spin–orbit coupling.", "The remaining notes are on the crystal's structure and ground state.", "A partly filled 5f shell has several states in r²SCAN, and a calculation can end in one that is up to 0.1 eV per atom above the lowest, with another gap and another ranking of the magnetic orders.", "The ground state's moments on neptunium are the spins alone, without the orbital moments that spin–orbit coupling brings. The real moments on neptunium, and their order, may be quite different, or they may vanish.", "r²SCAN puts the filled 5f levels of neptunium too high and the empty ones too low, so the real gap may be much wider than r²SCAN's.", "The ground state's band edges weren't searched for again with spin–orbit coupling, so its gap with that may be too wide. The ground state's two gaps alone don't show whether spin–orbit coupling has inverted the bands.", "With spin–orbit coupling a gap in r²SCAN is usually too narrow, unless the bands are inverted, so it needn't be nearer the real one than the gap without.", "r²SCAN can choose the wrong magnetic order, or give one to a crystal that really has none.", "r²SCAN puts the magnetic metals Cr, Fe and Co too low in energy beside many of their compounds, so this crystal's energy above the hull may be too high."], "caution": "The crystal's structure or ground state is in some doubt; see the notes after the results.", "values": {"mean_charges_e": {"K": 0.83, "Co": 0.58, "Np": 1.83, "S": -1.27}, "charges_of_unlike_sites_e": {"S1": -1.34, "S2": -1.21, "S3": -1.26}, "mean_basin_volumes_Å3": {"K": 20.9, "Co": 13.8, "Np": 20.9, "S": 29.1}}, "structure": {"cell": {"a": 4.007, "b": 13.851, "c": 13.906}, "sites": [["K", "4c", 0, 0.0992, 0.25], ["Co", "4c", 0, 0.826, 0.25], ["Np", "8f", 0, 0.3655, 0.0621], ["S", "4a", 0, 0, 0], ["S", "4c", 0, 0.4241, 0.25], ["S", "8f", 0, 0.2645, 0.6141]], "relaxed_in": "r²SCAN", "starting_structure": "a calculated one from the Alexandria database"}, "ground_state": {"method": "r²SCAN", "program": "our DFT code", "energy_above_hull_meV_per_atom": 41, "magnetic_order": "antiferromagnetic"}, "notes_on_the_results": {"notes": ["The remaining notes are on the crystal's structure and ground state.", "In its magnetic order, a distortion shifts atoms by up to 0.02 Å, which is averaged out in the structure that is given."]}, "run_times": {"this_property": ["Our DFT code, r²SCAN single point with Bader charges, with its SCF unconverged (32 atoms, 120 k-points, spin-polarised): 6.2 min on 16 vCPUs (AMD EPYC).", "Our DFT code, r²SCAN single point with Bader charges (32 atoms, 120 k-points, spin-polarised): 30 min on 32 vCPUs (AMD EPYC).", "Together these used 17 vCPU-hours."]}}